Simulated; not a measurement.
{"material": "amorphous SiO₂/largely crystalline HfO₂ with an oxide layer of 50% Mo and 50% Pm", "family": "dipole layers between amorphous silica and largely crystalline hafnia", "design": {"dopant": "Mo", "codopant": "Pm", "share": 50}, "added_cations_1e14_per_cm2": {"Mo": 3.63, "Pm": 3.63}, "method": "Learned potentials made this structure. NEP89 quenched the two films, and PET-MAD relaxed them, and then, with every mass set to 25 u, melted the middle of the stack at 5000 K, held it at 3200 K for 4.5 ps, cooled it to 1400 K in 9 ps and then to 100 K, and relaxed it. r²SCAN in our DFT code at 500 eV (PAW, Γ point, dipole correction) then relaxed it for up to 12 steps, towards 0.12 eV/Å. Atoms tagged 0 stayed where the potentials put them, and those tagged 2 moved as one body. The undoped stacks' and crystalline oxides' values were calculated beforehand in our DFT code, with the same PAW files. A threshold shift is the vacuum step of a blank, which is the same stack with a layer of HfO₂, less this stack's. The learned potential is poor for open 4f shells, so it melted La in place of Pm, and only the DFT relaxation tells the two apart. There Pm is trivalent, with its 4f electrons held in the core, so their levels are left out of the gap.", "check_against_measurements": "This method missed its check: for six elements, differences between mean shifts were 0.32 V off, where 0.25 was allowed and predicting no change gives 0.44. That supports a large change's direction, and not its size. The other quantities are unchecked. No measured shift was compared for Mo. No measured shift was compared for Pm.", "limits": "There is no silicon channel, gate metal or fixed charge, and the layer was put at the interface by hand. The potentials have no explicit long-range electrostatics. PET-MAD's energies favour large dipoles more than r²SCAN's do, so it probably exaggerates differences between layers. The slab's free faces can set its gap. The melt's height is fixed by an assumed volume for each oxide, which the added thickness mostly repeats.", "note": "This is one small glass. Its step scatters from glass to glass by 0.6 to 1.2 V, depending on the layer, so only the mean of many is a prediction. A state's shares are as our DFT code divides it among the atoms, and another division would give other shares.", "caution": "Some of these results are doubtful; see the notes after them.", "zero_of_the_shifts": "The blank only adds HfO₂ to HfO₂, which should shift nothing, yet its vacuum step lies 0.26 ± 0.05 V from that of the stack with no layer, for an unknown cause. So the zero of these shifts is unsure by about that much, and those from the blank were mostly more negative than the measured ones.", "threshold_shift_of_all_cells_V": {"mean": -0.366, "standard_error": 0.074, "cells": 124, "mean_from_the_stack_with_no_layer": -0.095}, "r2SCAN": {"vacuum_step_hafnia_less_silica_eV": -1.666, "slab_gap_eV": 2.35, "highest_filled_state_shares": {"O": 0.95, "Si": 0.05, "Hf": 0.0, "Mo": 0.0, "Pm": 0.0}, "lowest_empty_state_shares": {"O": 0.38, "Si": 0.01, "Hf": 0.02, "Mo": 0.58, "Pm": 0.0}, "threshold_shift_V": 0.081, "largest_force_left_eV_per_angstrom": 0.111, "dopants": {"Mo": {"effective_coordination_number": 4.17, "oxygen_bond_angstrom": 1.792, "share_of_its_oxygens_on_Si": 0.18, "share_of_its_oxygens_on_Hf": 0.29}, "Pm": {"effective_coordination_number": 5.48, "oxygen_bond_angstrom": 2.36, "share_of_its_oxygens_on_Si": 0.43, "share_of_its_oxygens_on_Hf": 0.35}}, "Si_O_Si_bridges": 43, "oxygens_on_one_Si": 10, "O_O_bonds": 0}, "structure_from_the_learned_potentials": {"cell_angstrom": [10.5, 10.5, 30.0], "elements": "O O Si O O O O Si O O O Si O O O Si O Si Si O O O O O O O Si O Si Si O O O Si O O Si O Si O Si O O O O Si O O Si O Si O O O O Si O O Si O O Si Si O O Si Si O Si Si O O O Hf O Hf O Hf Hf Hf Hf Hf O O O O O Hf O O O O O O O Hf O Hf O Hf O Hf O O Hf O Hf O Hf O O O Hf O O O O Hf O O O O O Hf O Hf Hf O O O Hf O Hf O O O O Hf O Hf O O O O O Mo O O O O O Pm O O O Pm Mo O Mo Pm O Pm O O O O O O O Mo", "tags": "01110110011110011111010011011001010100000110011000001100011110110000110111122212122222121112121122212221112212111122212212121121121111112222212111111111111111111111111111", "positions_angstrom": [[8.967, 6.445, 8.221], [1.267, 1.805, 12.521], [1.124, 1.918, 10.863], [5.154, 6.646, 9.805], [9.405, 0.626, 8.107], [6.494, 6.079, 12.121], [9.125, 4.959, 10.329], [9.169, 3.607, 6.352], [5.308, 5.463, 5.393], [10.202, 6.4, 15.248], [5.378, 9.869, 14.303], [6.18, 7.131, 10.95], [2.922, 8.811, 12.45], [7.286, 8.563, 7.985], [1.901, 3.538, 7.634], [0.295, 1.033, 13.563], [6.817, 0.751, 12.603], [2.022, 4.323, 9.046], [9.62, 10.473, 9.571], [4.505, 0.247, 11.714], [4.008, 9.13, 7.474], [3.592, 4.762, 9.205], [6.119, 5.39, 7.826], [0.86, 5.498, 8.894], [5.013, 2.76, 10.94], [7.781, 2.562, 17.559], [3.455, 10.267, 8.469], [7.772, 2.891, 11.631], [3.926, 9.199, 11.289], [6.698, 5.622, 6.274], [3.082, 10.198, 5.312], [3.248, 9.315, 9.833], [2.336, 0.606, 7.645], [5.359, 0.573, 13.188], [7.866, 4.524, 5.927], [0.508, 0.451, 10.21], [9.377, 0.523, 6.48], [7.292, 7.122, 5.918], [1.704, 3.716, 6.031], [3.676, 7.601, 5.178], [1.979, 0.696, 6.051], [0.815, 9.987, 13.668], [5.336, 8.424, 11.484], [3.804, 6.419, 7.358], [4.608, 0.813, 8.992], [2.126, 7.991, 16.467], [8.342, 0.368, 10.522], [8.884, 2.026, 6.028], [8.414, 7.812, 8.895], [9.402, 3.874, 7.937], [4.685, 5.792, 8.549], [0.396, 0.261, 5.903], [2.659, 1.373, 10.44], [3.001, 1.274, 15.908], [2.661, 4.949, 5.468], [9.754, 5.168, 8.842], [0.123, 4.007, 5.67], [1.591, 3.464, 10.306], [8.165, 1.268, 11.86], [10.0, 6.53, 18.096], [7.648, 7.512, 10.33], [7.172, 8.71, 6.351], [9.199, 3.751, 11.44], [2.118, 1.939, 19.064], [8.358, 9.813, 5.982], [4.127, 9.036, 5.857], [3.829, 6.07, 5.775], [2.122, 2.226, 5.475], [1.631, 8.624, 13.427], [4.223, 1.507, 10.44], [5.762, 9.239, 5.685], [9.597, 8.841, 9.311], [5.526, 4.534, 19.15], [7.183, 3.182, 19.412], [9.062, 9.286, 19.104], [3.857, 9.386, 23.287], [0.356, 5.504, 24.767], [2.104, 1.549, 24.39], [3.795, 8.456, 19.417], [7.353, 4.142, 23.297], [5.588, 5.863, 20.671], [2.106, 6.801, 24.395], [9.095, 5.552, 22.815], [7.357, 7.949, 24.822], [9.093, 0.301, 22.804], [0.355, 7.947, 24.818], [3.849, 9.686, 21.131], [0.355, 4.138, 23.292], [7.278, 9.627, 21.019], [0.691, 7.514, 12.791], [9.916, 1.413, 18.821], [5.608, 8.271, 23.006], [7.738, 8.224, 14.351], [2.104, 5.551, 22.812], [0.88, 8.793, 17.138], [0.47, 8.414, 19.265], [7.352, 2.696, 24.819], [7.354, 9.387, 23.287], [9.102, 3.025, 23.003], [9.103, 5.628, 20.736], [9.104, 8.271, 23.003], [0.354, 9.386, 23.288], [7.349, 0.254, 24.761], [0.372, 4.44, 21.179], [7.122, 8.564, 19.204], [0.359, 9.631, 21.05], [9.101, 1.551, 24.389], [5.603, 3.025, 23.006], [2.092, 0.6, 20.728], [5.606, 5.553, 22.813], [3.804, 1.708, 21.001], [0.599, 3.915, 17.347], [0.432, 3.154, 19.488], [5.507, 2.005, 19.224], [3.856, 0.252, 24.76], [2.106, 3.022, 23.0], [0.355, 2.695, 24.812], [9.251, 0.453, 20.538], [5.602, 0.302, 22.802], [3.855, 7.946, 24.817], [7.256, 4.455, 21.158], [2.105, 8.272, 23.003], [7.537, 6.898, 20.325], [5.606, 6.8, 24.4], [5.482, 9.761, 19.15], [3.804, 3.146, 19.522], [5.603, 1.547, 24.39], [9.072, 4.154, 19.351], [3.922, 4.456, 21.163], [0.347, 0.254, 24.76], [5.586, 0.574, 20.691], [7.55, 1.642, 20.646], [2.092, 5.868, 20.739], [4.201, 4.167, 14.88], [2.092, 9.773, 19.185], [7.286, 3.186, 14.391], [7.352, 5.505, 24.777], [9.104, 6.802, 24.399], [3.852, 2.694, 24.819], [3.855, 4.138, 23.294], [2.102, 0.299, 22.807], [0.373, 1.739, 21.057], [3.855, 5.504, 24.769], [3.886, 6.993, 20.938], [3.806, 3.441, 17.377], [6.322, 8.546, 15.273], [5.792, 2.026, 16.172], [0.205, 1.592, 15.062], [5.375, 7.105, 15.196], [2.15, 4.468, 19.348], [9.515, 4.493, 12.806], [5.705, 3.931, 12.738], [2.143, 7.215, 19.202], [9.285, 0.983, 12.964], [6.867, 8.742, 16.958], [4.363, 5.773, 17.053], [7.544, 3.598, 16.084], [6.474, 4.906, 16.536], [0.122, 5.572, 16.749], [9.198, 6.667, 12.943], [1.91, 6.312, 16.643], [0.919, 0.833, 16.982], [2.277, 8.25, 14.888], [5.442, 7.191, 18.957], [0.16, 6.935, 20.686], [10.009, 2.506, 10.866], [3.555, 8.201, 17.224], [9.073, 4.449, 16.065], [4.666, 1.882, 13.76], [4.201, 2.566, 15.775]]}, "structure_after_r2SCAN": {"cell_angstrom": [10.5, 10.5, 30.0], "elements": "O O Si O O O O Si O O O Si O O O Si O Si Si O O O O O O O Si O Si Si O O O Si O O Si O Si O Si O O O O Si O O Si O Si O O O O Si O O Si O O Si Si O O Si Si O Si Si O O O Hf O Hf O Hf Hf Hf Hf Hf O O O O O Hf O O O O O O O Hf O Hf O Hf O Hf O O Hf O Hf O Hf O O O Hf O O O O Hf O O O O O Hf O Hf Hf O O O Hf O Hf O O O O Hf O Hf O O O O O Mo O O O O O Pm O O O Pm Mo O Mo Pm O Pm O O O O O O O Mo", "tags": "01110110011110011111010011011001010100000110011000001100011110110000110111122212122222121112121122212221112212111122212212121121121111112222212111111111111111111111111111", "positions_angstrom": [[8.967, 6.445, 8.221], [1.207, 1.867, 12.494], [1.085, 1.936, 10.838], [5.149, 6.671, 9.788], [9.405, 0.626, 8.107], [6.492, 6.033, 12.078], [9.098, 4.981, 10.323], [9.169, 3.607, 6.352], [5.308, 5.463, 5.393], [10.09, 6.472, 14.973], [5.277, 9.887, 14.2], [6.171, 7.124, 10.94], [2.837, 8.756, 12.32], [7.286, 8.563, 7.985], [1.901, 3.538, 7.634], [0.238, 1.059, 13.507], [6.778, 0.701, 12.534], [2.021, 4.33, 9.041], [9.608, 10.46, 9.559], [4.452, 0.226, 11.654], [4.008, 9.13, 7.474], [3.591, 4.769, 9.206], [6.119, 5.39, 7.826], [0.86, 5.498, 8.894], [4.982, 2.758, 10.892], [7.733, 2.542, 17.285], [3.455, 10.267, 8.469], [7.722, 2.866, 11.556], [3.904, 9.165, 11.241], [6.698, 5.622, 6.274], [3.082, 10.198, 5.312], [3.235, 9.295, 9.794], [2.336, 0.606, 7.645], [5.306, 0.586, 13.082], [7.866, 4.524, 5.927], [0.472, 0.444, 10.239], [9.377, 0.523, 6.48], [7.292, 7.122, 5.918], [1.704, 3.716, 6.031], [3.676, 7.601, 5.178], [1.979, 0.696, 6.051], [0.871, 10.058, 13.659], [5.32, 8.405, 11.5], [3.804, 6.419, 7.358], [4.608, 0.813, 8.992], [1.998, 7.91, 16.18], [8.292, 0.346, 10.458], [8.884, 2.026, 6.028], [8.414, 7.812, 8.895], [9.402, 3.874, 7.937], [4.685, 5.792, 8.549], [0.396, 0.261, 5.903], [2.62, 1.378, 10.41], [2.89, 1.35, 15.686], [2.661, 4.949, 5.468], [9.754, 5.168, 8.842], [0.123, 4.007, 5.67], [1.59, 3.481, 10.308], [8.112, 1.246, 11.788], [9.841, 6.537, 17.812], [7.651, 7.514, 10.345], [7.172, 8.71, 6.351], [9.146, 3.738, 11.406], [1.988, 1.985, 18.69], [8.358, 9.813, 5.982], [4.127, 9.036, 5.857], [3.829, 6.07, 5.775], [2.122, 2.226, 5.475], [1.483, 8.632, 13.212], [4.18, 1.51, 10.409], [5.762, 9.239, 5.685], [9.601, 8.833, 9.297], [5.353, 4.607, 18.794], [7.025, 3.243, 19.07], [8.927, 9.318, 18.777], [3.713, 9.464, 22.925], [0.211, 5.583, 24.405], [1.96, 1.628, 24.028], [3.665, 8.495, 19.052], [7.208, 4.22, 22.935], [5.452, 5.929, 20.311], [1.961, 6.88, 24.033], [8.951, 5.63, 22.453], [7.213, 8.028, 24.46], [8.948, 0.379, 22.442], [0.21, 8.026, 24.456], [3.705, 9.752, 20.767], [0.21, 4.217, 22.93], [7.125, 9.69, 20.672], [0.424, 7.709, 12.474], [9.86, 1.382, 18.462], [5.463, 8.35, 22.644], [7.663, 8.198, 14.011], [1.96, 5.629, 22.45], [0.783, 8.79, 16.815], [0.32, 8.454, 18.935], [7.208, 2.775, 24.457], [7.21, 9.466, 22.925], [8.957, 3.104, 22.641], [8.969, 5.683, 20.371], [8.96, 8.35, 22.641], [0.209, 9.465, 22.926], [7.205, 0.333, 24.399], [0.221, 4.504, 20.822], [6.993, 8.61, 18.866], [0.239, 9.694, 20.701], [8.956, 1.629, 24.027], [5.459, 3.103, 22.644], [1.951, 0.661, 20.364], [5.462, 5.632, 22.451], [3.651, 1.773, 20.65], [0.424, 3.933, 17.06], [0.287, 3.203, 19.117], [5.356, 2.071, 18.888], [3.712, 0.33, 24.398], [1.962, 3.1, 22.638], [0.211, 2.773, 24.45], [9.125, 0.507, 20.17], [5.458, 0.38, 22.44], [3.711, 8.024, 24.455], [7.103, 4.51, 20.798], [1.961, 8.35, 22.641], [7.396, 6.952, 19.997], [5.462, 6.879, 24.038], [5.348, 9.81, 18.79], [3.652, 3.218, 19.178], [5.458, 1.626, 24.028], [8.922, 4.175, 19.025], [3.78, 4.526, 20.816], [0.202, 0.332, 24.398], [5.436, 0.625, 20.323], [7.426, 1.695, 20.262], [1.942, 5.925, 20.391], [4.212, 4.25, 14.61], [1.958, 9.831, 18.815], [7.162, 3.102, 14.176], [7.207, 5.583, 24.415], [8.959, 6.88, 24.037], [3.707, 2.772, 24.457], [3.711, 4.216, 22.932], [1.958, 0.377, 22.445], [0.23, 1.808, 20.711], [3.71, 5.582, 24.407], [3.755, 7.058, 20.577], [3.63, 3.592, 17.061], [6.287, 8.523, 14.999], [5.636, 2.076, 16.038], [0.064, 1.629, 14.989], [5.336, 7.081, 14.977], [1.992, 4.512, 19.03], [9.436, 4.471, 12.779], [5.654, 3.922, 12.623], [1.99, 7.277, 18.883], [9.248, 0.932, 12.867], [6.868, 8.75, 16.661], [4.324, 5.796, 16.714], [7.474, 3.584, 15.834], [6.425, 4.893, 16.343], [-0.01, 5.592, 16.457], [9.082, 6.628, 12.766], [1.806, 6.244, 16.418], [0.914, 0.763, 16.775], [2.118, 8.038, 14.597], [5.319, 7.234, 18.593], [0.013, 6.999, 20.364], [9.977, 2.533, 10.788], [3.44, 8.149, 16.9], [8.965, 4.494, 15.724], [4.614, 1.914, 13.606], [4.093, 2.636, 15.523]]}, "notes_on_the_results": {"known_limit": "Where our DFT code holds a lanthanide's 4f shell in the core, it uses pslibrary's PAW files with an added f projector. That projector was set by agreement with VASP, so a repeat in VASP isn't wholly independent. "}, "run_times": ["melt and quench of 2 cells with the learned potential PET-MAD, 64 runs (170 atoms): 2,472 to 7,018 s each on 4 vCPUs (AMD EPYC, Intel Xeon).", "r²SCAN relaxation in our DFT code, 126 runs (170 atoms): 130 to 1,284 s each on 16 vCPUs (AMD EPYC, Intel Xeon).", "HSE06 single point in our DFT code, 4 runs (170 atoms): 498 to 1,972 s each on 16 vCPUs (AMD EPYC, Intel Xeon)."]}